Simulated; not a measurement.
{"formula": "SrMgSbF", "space_group": "P4/nmm", "property": "point defect", "of": {"defect": "Li on Mg's site"}, "method": {"name": "DD-RSH-CAM supercell at one k-point, with the atoms held where r²SCAN left them after a search in PBEsol, and corrected for its size", "program": "VASP 6.6.1, with our DFT code for the band gap and the permittivities, and pydefect 0.10.1 for the correction", "known_error": "Four deep acceptors' levels were 0.4 to 1.2 eV deeper than measured."}, "notes": ["Charges from +1 to −1 were calculated, in a supercell of 48 atoms whose images lie 10.0 Å apart. There, at one mean-value k-point, away from Γ, VASP relaxed eight defect structures with PBEsol, and then, with r²SCAN, the best at each charge that the defect held. A relaxation stops, often at its first step in the second functional, once it is predicted to gain under 4 meV more in the first or 8 meV in the second, and that gain is counted. One that runs out of steps may have up to 50 meV left. The size correction (after Kumagai and Oba) uses a static permittivity of 14.8 to 15.7 by axis.", "Only the nearest neighbours are listed, so longer bonds may be left out.", "A shallow level's depth isn't the hybrid's own, since the model takes its mass and permittivity from the study in r²SCAN. In our tests on seven alkali halides, DD-RSH-CAM's gap was within 0.45 eV of the measured one in five, and 0.8 and 1.3 eV too wide in the two fluorides. So this gap may be too wide, and levels may lie nearer one edge or both than is given.", "The remaining notes are on the crystal's structure and ground state.", "The gap in r²SCAN is typically 20 to 30% too narrow, by our tests.", "With spin–orbit coupling a gap in r²SCAN is usually too narrow, so it needn't be nearer the real one than the gap without."], "caution": "Some of these results are doubtful; see the notes after them.", "structure": {"origin_choice": 2, "cell": {"a": 4.467, "c": 9.442}, "sites": [["Sr", "2c", 0.25, 0.25, 0.3725], ["Mg", "2a", 0.75, 0.25, 0], ["Sb", "2c", 0.25, 0.25, 0.8121], ["F", "2b", 0.75, 0.25, 0.5]], "relaxed_in": "r²SCAN", "starting_structure": "a calculated one from the Alexandria database"}, "values": {"host_band_gap_eV": 1.98, "stable_charges": [0, -1], "transition_levels": [{"charges": "0/-1", "above_valence_band_eV": 0.03, "below_conduction_band_eV": 1.94, "kind": "shallow acceptor"}]}, "ground_state": {"method": "r²SCAN", "program": "our DFT code", "energy_above_hull_meV_per_atom": 24, "magnetic_order": "none"}, "notes_on_the_results": {"notes": ["VASP then ran DD-RSH-CAM on two of the defect's structures and on the perfect cell, with the atoms held. Those are the states that were stable in r²SCAN or might become so, and the hybrid hasn't tested any other charge. The valence-band top is the perfect cell's highest level, moved by r²SCAN's step from its k-point to the true top, and the gap of 2.0 eV is DD-RSH-CAM's by our DFT code. These values leave out spin–orbit coupling, which narrows the ground state's gap by 0.17 eV. DD-RSH-CAM's share of exact exchange falls from 100% at short range to 16% at long range, which is the inverse of the crystal's electronic permittivity, and is half way between at 0.4 Å.", "As the Fermi level rises through the gap, the defect's charge goes from 0 to −1. (0/−1) is shallow: no deeper state of its hole was found, and a hydrogen-like model with a calculated band mass of 0.55 free-electron masses binds it by roughly 0.033 eV. No positive state was found to be stable in the gap.", "Counting from the valence-band top, the study from r²SCAN's energies, in HSE06's gap of 1.7 eV, has (0/−1) shallow, about 0.033 eV from the valence-band top by a hydrogen-like model.", "At a charge of −1, it has 4 Sb at 2.86 Å and 4 Mg at 3.07 Å, where Mg had 4 Sb at 2.85 Å and 4 Mg at 3.16 Å.", "In DD-RSH-CAM some of the charge is in a band at a charge of 0, so that state is left out.", "These further numbers aren't settled. A state at a charge of 0 isn't counted, since some of the charge is in a band. If it is counted, then by DD-RSH-CAM's own states, at 0 and −1, (0/−1) lies 0.45 eV above the valence-band top. The energy of so spread a hole depends on the cell. At its one k-point, the perfect crystal's highest filled level lies 0.06 eV below the valence-band top, and the hole gains up to 0.27 eV by exchange with itself."]}, "run_times": {"this_property": ["Our DFT code, r²SCAN DFPT permittivity and Born charges with their ground state (8 atoms, 72 k-points, 200-point k-mesh for the density and further k-points of its own for the field's response): 97 s on 4 vCPUs (AMD EPYC).", "Our DFT code, RPA@r²SCAN dielectric matrix at one q-point with its ground state (8 atoms, 4 k-points, 786 empty bands, 150 eV screening cutoff): 21 s on 16 vCPUs (AMD EPYC).", "Our DFT code, DD-RSH-CAM single point (8 atoms, 75 k-points): 30 s on 16 vCPUs (AMD EPYC).", "Our DFT code, DD-RSH-CAM's screened stand-in single point with band energies (8 atoms, 75 k-points, bands at 3 k-points): 50 s on 16 vCPUs (AMD EPYC).", "Our DFT code, HSE06 single point with band energies (8 atoms, 75 k-points, bands at 3 k-points): 37 s on 16 vCPUs (AMD EPYC).", "Our DFT code, r²SCAN single point with band energies (8 atoms, 147 k-points, bands at 4 k-points): 7 s on 4 vCPUs (AMD EPYC).", "Our DFT code, r²SCAN DFPT Γ-point phonons, permittivity and Born charges with their ground state (8 atoms, 72 k-points, 200-point k-mesh for the density and further k-points of its own for the field's response): 53 s on 16 vCPUs (AMD EPYC).", "pydefect, finite-size charge corrections, 8 runs: 2 to 4 s each on 4 vCPUs (AMD EPYC), summing to 23 s.", "Its runs, timed or not, include those on the perfect crystal, and the semilocal search for the defect's structures."]}}